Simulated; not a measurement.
{"formula": "Mn4CoRu", "space_group": "Cmmm", "property": "magnetic ordering temperature, exchange couplings and magnons", "method": {"name": "r²SCAN linear response, with a classical Monte Carlo", "program": "The DFT code and UppASD 6.0.2"}, "notes": ["The spins are turned slightly, with all the electrons free to relax, and the energy is mapped on E = −Σ J e·e over pairs of unit vectors, so a positive J favours parallel spins.", "The Curie–Weiss temperature is much rougher than an ordering temperature, and can have the wrong sign where couplings compete.", "A coupling's neighbours are the number of such pairs that an atom of its first site has, on average.", "An element's sites are numbered as they come in the structure.", "The remaining notes are on the crystal's structure and ground state.", "r²SCAN puts the magnetic metals Cr, Fe and Co too low in energy beside many of their compounds, so one that has been made can seem unstable, most of all where that element is among its competing phases.", "r²SCAN can give a metal moments that are too large, or that the real one lacks, and can choose the wrong order.", "r²SCAN's large moments on Mn made several metals' volumes over 5% too large in our tests."], "caution": "Some of these results are doubtful; see the notes after them.", "values": {"curie_temperature_K": 1140, "mean_field_temperature_K": 1530, "curie_weiss_temperature_K": -1160, "model_keeps_the_order": true, "magnon_bandwidth_meV": 344, "mean_spins_with_what_they_induce_μB": {"Mn1": 3.61, "Mn2": 3.25, "Co": 1.6}, "chief_couplings": [{"pair": "Mn2–Co", "distance_Å": 2.56, "neighbours": 2, "spins": "parallel", "J_meV": 14.3}, {"pair": "Mn2–Co", "distance_Å": 4.62, "neighbours": 4, "spins": "parallel", "J_meV": -11.9}, {"pair": "Mn1–Co", "distance_Å": 2.63, "neighbours": 2, "spins": "opposed", "J_meV": -38.1}, {"pair": "Mn1–Mn2", "distance_Å": 2.66, "neighbours": 4, "spins": "opposed", "J_meV": -34.6}, {"pair": "Mn1–Mn2", "distance_Å": 2.73, "neighbours": 2, "spins": "opposed", "J_meV": -61.4}, {"pair": "Mn1–Mn2", "distance_Å": 4.46, "neighbours": 4, "spins": "opposed", "J_meV": -18.4}, {"pair": "Mn1–Mn1", "distance_Å": 2.76, "neighbours": 2, "spins": "parallel", "J_meV": -30.1}, {"pair": "Mn2–Mn2", "distance_Å": 2.8, "neighbours": 2, "spins": "parallel", "J_meV": -26.7}, {"pair": "Mn2–Mn2", "distance_Å": 5.23, "neighbours": 2, "spins": "parallel", "J_meV": 33.9}]}, "structure": {"cell": {"a": 3.842, "b": 11.18, "c": 3.688}, "sites": [["Mn", "4i", 0, 0.3387, 0], ["Mn", "4j", 0, 0.1588, 0.5], ["Co", "2a", 0, 0, 0], ["Ru", "2c", 0.5, 0, 0.5]], "relaxed_in": "r²SCAN", "starting_structure": "a calculated one from the Alexandria database"}, "ground_state": {"method": "r²SCAN", "program": "dft", "energy_above_hull_meV_per_atom": 80, "magnetic_order": "ferrimagnetic"}, "notes_on_the_results": {"notes": ["In this calculation it is a metal.", "All of one atom's couplings add up to: Mn1 +443, Mn2 +390, Co +150 meV. In such a sum each counts as positive where it favours this order. The model fades them out between 12 and 24 Å, and each sum is of the faded ones, though the chief couplings are given whole. Couplings that aren't listed change these sums markedly. In the model, parallel spins lie 333 meV per spin above this order, with the structure held.", "In the model this order is stable against every small turn, so no spiral, canting or other order lies lower.", "Couplings that oppose this order cancel 41% of those that favour it. The Monte Carlo's figure is sensitive to errors in that share. In a ferrimagnet the Curie–Weiss temperature describes only the susceptibility far above the transition, and says little about the transition itself.", "The magnons are from linear spin-wave theory without anisotropy, and the long waves' energy doesn't go as the square of their wavevector, so no stiffness is given for them. The higher magnons would be broadened by the electrons' spin flips.", "The response is on a k-mesh of 1,078 points, with a smearing of 0.1 eV.", "A metal's distant couplings converge slowly. In our test on 142 metals of up to 16 atoms, by the force theorem, a k-mesh 1.5 times as fine, with the couplings faded out by 36 Å, changed the mean-field temperature by a median 1%. It changed those stiffnesses and magnon speeds that we would give as values by a median 3%, and one in ten by over 14%, and it reversed the order's stability against small turns in 9 of the metals.", "The remaining notes are on the crystal's structure and ground state.", "The crystal's relaxation moved far from the starting structure.", "The crystal's relaxation began in space group P2/m with 6 atoms in the primitive cell, and ended within 0.03 Å of the higher symmetry of space group Cmmm."]}, "run_times": {"this_property": ["r²SCAN single point (6 atoms, 192 k-points, spin-polarised, light settings): 19 s on 4 vCPUs (Intel Xeon).", "r²SCAN single point with exchange couplings (6 atoms, 1,078 k-points, spin-polarised): 17 min on 8 vCPUs (Intel Xeon).", "UppASD, classical Heisenberg Monte Carlo temperature scan with the model's ground state and spin waves (5 spins and 9,088 couplings per cell, supercells of some thousands of spins): 14 min on 4 vCPUs (AMD EPYC).", "Together these used 3.3 vCPU-hours."]}}